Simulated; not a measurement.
{"formula": "Na3CuCl6", "space_group": "R-3m", "property": "relaxed structure and formation energy", "method": {"name": "r²SCAN+rVV10", "program": "dft"}, "notes": ["A learned potential took the relaxation's first steps, and DFT finished it. No distortion of lower symmetry was looked for, except any that an order of spins or orbitals brings, so the crystal may be unstable against one.", "The hull is built from a list of measured and predicted phases of these elements, in the same method. Most of those were relaxed by a learned potential and then loosely by DFT, which in a few left the potential's cell as it was.", "In our tests the cohesive energies of 22 transition metals missed by 0.4 eV per atom on average, and a compound carries its elements' errors in proportion.", "The formation energy is relative to bcc Na, fcc Cu and Cl₂ molecules.", "Our list of phases has no other structure of this formula, so none was compared.", "Its gap is called direct or indirect in the zone of the magnetic cell, which is twice as large as the crystal's primitive cell and folds its bands.", "Without a U, the gap in r²SCAN+rVV10 of a compound with moments on an open d shell can be several times too narrow.", "r²SCAN+rVV10 can choose the wrong magnetic order, or give one to a crystal that really has none."], "caution": "Some of these results are doubtful; see the notes after them.", "structure": {"cell": {"a": 10.972, "c": 7.12}, "sites": [["Na", "9d", 0.5, 0, 0.5], ["Cu", "3a", 0, 0, 0], ["Cl", "18h", 0.1026, 0.8974, 0.1876]], "relaxed_in": "r²SCAN+rVV10", "before_relaxation": {"source": "a calculated one from the Alexandria database", "space_group": "R-3m", "cell": {"a": 11.153, "c": 7.003}, "sites": [["Na", "9d", 0.5, 0, 0.5], ["Cu", "3a", 0, 0, 0], ["Cl", "18h", 0.1028, 0.8972, 0.194]]}}, "values": {"formation_energy_eV_per_atom": -1.469, "energy_above_hull_meV_per_atom": 82, "cohesive_energy_eV_per_atom": 3.01, "band_gap_eV": 0.49, "gap_is_direct": false, "least_direct_gap_eV": 0.63, "density_g_per_cm3": 2.32, "volume_Å3_per_atom": 24.74, "magnetic_order": "antiferromagnetic", "kind_of_order_is_decided_in_this_method": true, "net_moment_μB_per_formula_unit": 0.0, "dimensions_of_bonding": 3, "is_polar": false, "nearest_neighbours_Å": {"Cu–Cl": 2.36, "Na–Cl": 2.77}, "neighbours": {"Na": "6 Cl (4 at 2.77 and 2 at 2.80 Å)", "Cu": "6 Cl at 2.36 Å [CuCl₆ octahedron]", "Cl": "1 Cu at 2.36 Å and 3 Na (2 at 2.77 and 1 at 2.80 Å)"}, "shortest_distances_of_other_pairs_Å": {"Na–Cu": 3.38, "Na–Na": 3.96}, "lowest_mixture_of_other_formulas": [{"formula": "NaCl", "space_group": "Fm-3m", "share_of_atoms": 0.6, "formation_energy_eV_per_atom": -2.147, "structure_is_from": "the Materials Project"}, {"formula": "CuCl2", "space_group": "C2/m", "share_of_atoms": 0.3, "formation_energy_eV_per_atom": -0.804, "structure_is_from": "the Materials Project"}, {"formula": "Cl2", "space_group": "Cmce", "share_of_atoms": 0.1, "formation_energy_eV_per_atom": -0.207, "structure_is_from": "the Materials Project"}], "energy_above_that_mixture_meV_per_atom": 82}, "notes_on_the_results": {"notes": ["Through its 6 Cl, Na shares faces with 2 Cu, edges with 4 Na, and corners with 4 Na (Na–Cl–Na 164°). Through its 6 Cl, Cu shares faces with 6 Na.", "A non-collinear magnetic order, of which none was calculated, is likely to be lower.", "In its magnetic order, a distortion strains the crystal by up to 0.7% and shifts atoms by up to 0.03 Å, which is averaged out in the structure that is given."], "on_the_method": {"known_error": "On compounds with a large volume per atom in our tests, it missed measured formation enthalpies by 0.06 eV per atom and volumes by 1.7% on average. Its competing phases and elements may have used any of our builds. Put on one zero, their energies agreed within 0.13 meV per atom in nine of ten, but about one magnetic run in fifty ended in another state."}}, "run_times": {"relaxation_and_ground_state": ["The learned potential PET-MAD, first guess at the structure, which DFT may not use (10 atoms): 13 s on 4 vCPUs (AMD EPYC).", "r²SCAN+rVV10 single point, 7 runs: from 5 s (10 atoms, 54 k-points, light settings) to 9 s (20 atoms, 3×3×3 k-mesh, spin-polarised, light settings) on 4 vCPUs (AMD EPYC), summing to 50 s.", "r²SCAN+rVV10 single point, 9 runs (spin-polarised): from 5 s (20 atoms, 32 k-points, light settings) to 8 s (20 atoms, 96 k-points) on 16 vCPUs (AMD EPYC), summing to 57 s.", "r²SCAN+rVV10 relaxation, 3 runs (spin-polarised): from 5 s (10 atoms, 80 k-points, 2 steps) to 14 s (20 atoms, 45 k-points, 6 steps) on 16 vCPUs (AMD EPYC), summing to 26 s.", "r²SCAN+rVV10 single point with band energies, 2 runs (20 atoms, 96 k-points, spin-polarised): 17 s (bands at 63 k-points) and 19 s (bands at 79 k-points) on 16 vCPUs (AMD EPYC).", "Together these used 36 vCPU-minutes."]}}